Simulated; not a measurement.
{"material": "amorphous SiO₂/largely crystalline HfO₂ with an oxide layer of Pr", "family": "dipole layers between amorphous silica and largely crystalline hafnia", "design": {"dopant": "Pr", "codopant": null, "share": 50}, "added_cations_1e14_per_cm2": {"Pr": 7.26}, "method": "Learned potentials made this structure. NEP89 quenched the two films, and PET-MAD relaxed them, and then, with every mass set to 25 u, melted the middle of the stack at 5000 K, held it at 3200 K for 4.5 ps, cooled it to 1400 K in 9 ps and then to 100 K, and relaxed it. r²SCAN in our DFT code at 500 eV (PAW, Γ point, dipole correction) then relaxed it for up to 12 steps, towards 0.12 eV/Å. Atoms tagged 0 stayed where the potentials put them, and those tagged 2 moved as one body. The undoped stacks' and crystalline oxides' values were calculated beforehand in our DFT code, with the same PAW files. A threshold shift is the vacuum step of a blank, which is the same stack with a layer of HfO₂, less this stack's. The learned potential is poor for open 4f shells, so it melted La in place of Pr, and only the DFT relaxation tells the two apart. There Pr is trivalent, with its 4f electrons held in the core, so their levels are left out of the gap.", "check_against_measurements": "This method missed its check: for six elements, differences between mean shifts were 0.32 V off, where 0.25 was allowed and predicting no change gives 0.44. That supports a large change's direction, and not its size. The other quantities are unchecked. No measured shift was compared for Pr.", "limits": "There is no silicon channel, gate metal or fixed charge, and the layer was put at the interface by hand. The potentials have no explicit long-range electrostatics. PET-MAD's energies favour large dipoles more than r²SCAN's do, so it probably exaggerates differences between layers. The slab's free faces can set its gap. The melt's height is fixed by an assumed volume for each oxide, which the added thickness mostly repeats.", "note": "This is one small glass. Its step scatters from glass to glass by 0.6 to 1.2 V, depending on the layer, so only the mean of many is a prediction. A state's shares are as our DFT code divides it among the atoms, and another division would give other shares.", "caution": "Some of these results are doubtful; see the notes after them.", "zero_of_the_shifts": "The blank only adds HfO₂ to HfO₂, which should shift nothing, yet its vacuum step lies 0.26 ± 0.05 V from that of the stack with no layer, for an unknown cause. So the zero of these shifts is unsure by about that much, and those from the blank were mostly more negative than the measured ones.", "threshold_shift_of_all_cells_V": {"mean": -0.682, "standard_error": 0.071, "cells": 128, "mean_from_the_stack_with_no_layer": -0.417}, "r2SCAN": {"vacuum_step_hafnia_less_silica_eV": -0.973, "slab_gap_eV": 4.159, "highest_filled_state_shares": {"O": 0.95, "Si": 0.0, "Hf": 0.05, "Pr": 0.0}, "lowest_empty_state_shares": {"O": 0.56, "Si": 0.03, "Hf": 0.07, "Pr": 0.34}, "threshold_shift_V": -0.62, "largest_force_left_eV_per_angstrom": 0.075, "dopants": {"Pr": {"effective_coordination_number": 5.27, "oxygen_bond_angstrom": 2.411, "share_of_its_oxygens_on_Si": 0.57, "share_of_its_oxygens_on_Hf": 0.37}}, "Si_O_Si_bridges": 42, "oxygens_on_one_Si": 12, "O_O_bonds": 0}, "structure_from_the_learned_potentials": {"cell_angstrom": [10.5, 10.5, 29.0], "elements": "O O O Si O O Si O O Si Si Si O O Si Si O Si O Si O Si Si Si O O Si O Si O O O Si Si O O Si O O Si O O Si O O O O O O O O O O Si O Si Si O O Si O O O O O O O O Si O O O O O O O Hf Hf Hf Hf Hf Hf O Hf O Hf O O O O Hf O Hf O O O Hf O O Hf O O O O O O Hf Hf O O O O Hf Hf O O O O O O O O O O Hf O O O O O Hf Hf Hf Hf O Hf O Hf O O O O O Hf O Pr O O Pr O O Pr Pr O Pr O O O Pr O Pr Pr O O", "tags": "10010000100000111011110111110010001010000100001011110011000110000111010121122221211111121222112222112211111121212121211121222121221122221212122111111111111111111111", "positions_angstrom": [[2.107, 5.958, 11.343], [1.394, 6.51, 7.283], [8.62, 4.161, 5.025], [9.914, 7.816, 10.894], [8.257, 10.079, 8.565], [5.277, 7.773, 5.497], [3.845, 8.242, 6.065], [9.301, 0.424, 6.464], [5.154, 8.358, 9.954], [4.896, 7.31, 8.776], [1.675, 0.043, 8.651], [8.517, 4.153, 8.153], [9.757, 8.275, 7.197], [2.667, 0.768, 7.614], [8.721, 9.906, 10.079], [6.694, 1.417, 11.026], [6.488, 1.94, 12.531], [6.628, 7.547, 6.351], [4.246, 6.038, 9.567], [2.698, 0.131, 11.718], [3.865, 2.218, 9.569], [5.996, 6.777, 12.532], [4.367, 3.67, 6.068], [5.237, 9.193, 11.295], [8.321, 8.443, 10.724], [9.411, 6.256, 11.413], [8.135, 5.339, 11.047], [0.218, 8.107, 12.288], [2.022, 5.938, 5.9], [6.277, 7.185, 7.918], [5.734, 0.125, 10.846], [3.202, 4.806, 5.934], [3.911, 0.792, 6.603], [8.727, 9.536, 7.115], [6.399, 2.338, 9.677], [3.847, 7.892, 7.669], [8.778, 5.513, 16.619], [3.892, 2.138, 5.645], [4.679, 3.568, 7.657], [0.535, 7.675, 8.003], [0.061, 2.708, 6.194], [8.411, 4.088, 12.006], [7.195, 4.681, 5.696], [7.486, 8.92, 6.283], [1.434, 8.998, 8.247], [0.747, 5.16, 5.183], [9.42, 4.444, 15.573], [3.81, 9.864, 5.822], [0.049, 7.234, 9.482], [8.2, 0.713, 10.939], [6.107, 8.442, 12.468], [3.493, 1.553, 12.06], [7.202, 4.192, 7.234], [10.064, 4.243, 5.845], [6.717, 6.063, 11.281], [3.634, 5.645, 11.043], [5.148, 2.332, 8.586], [7.341, 6.294, 5.634], [0.371, 0.977, 8.45], [3.203, 2.752, 10.916], [2.289, 0.098, 10.166], [2.702, 7.331, 5.311], [9.688, 4.899, 7.296], [8.979, 2.593, 8.27], [5.714, 4.137, 5.218], [1.634, 2.968, 10.897], [10.27, 9.708, 10.457], [8.232, 4.883, 9.519], [9.943, 1.676, 7.318], [4.008, 4.09, 11.381], [5.21, 1.019, 7.599], [3.768, 9.392, 11.988], [9.977, 0.902, 23.975], [1.738, 8.554, 15.392], [3.336, 4.635, 20.296], [1.228, 3.295, 21.959], [2.981, 4.713, 22.44], [1.228, 2.05, 23.546], [8.234, 7.295, 23.55], [10.343, 5.852, 18.919], [6.48, 4.714, 22.439], [8.169, 3.5, 19.76], [2.972, 9.579, 20.324], [8.016, 8.757, 19.713], [6.949, 2.142, 18.937], [3.328, 8.739, 16.699], [6.392, 4.33, 20.332], [8.239, 8.544, 21.967], [3.272, 0.244, 16.183], [1.23, 5.823, 22.159], [9.981, 9.959, 22.453], [1.232, 8.544, 21.966], [0.876, 1.438, 20.015], [6.59, 7.492, 19.595], [9.984, 8.591, 23.929], [2.979, 8.593, 23.923], [8.229, 2.048, 23.545], [2.978, 3.345, 23.915], [1.545, 6.637, 19.706], [4.736, 3.251, 19.648], [9.978, 3.344, 23.92], [4.729, 0.574, 22.156], [2.697, 2.213, 19.494], [10.088, 6.511, 16.837], [2.79, 5.891, 16.435], [1.707, 8.754, 17.97], [4.881, 8.575, 19.771], [2.964, 5.602, 18.585], [4.731, 5.827, 22.152], [4.922, 9.594, 18.013], [6.477, 3.344, 23.91], [9.029, 9.396, 14.82], [2.978, 9.961, 22.449], [2.669, 1.702, 17.44], [2.984, 6.15, 23.968], [5.604, 3.403, 14.964], [8.232, 0.571, 22.16], [4.59, 4.48, 18.064], [9.762, 7.797, 19.206], [7.428, 6.328, 16.348], [2.979, 0.904, 23.971], [3.932, 7.353, 18.449], [1.227, 0.572, 22.162], [4.727, 3.301, 21.956], [6.479, 9.962, 22.448], [4.644, 1.833, 17.977], [6.481, 6.151, 23.967], [6.322, 0.499, 15.826], [8.235, 3.295, 21.958], [8.232, 5.824, 22.156], [1.231, 8.606, 19.873], [6.282, 0.577, 17.843], [4.728, 2.05, 23.54], [4.732, 7.297, 23.546], [9.98, 6.149, 23.972], [9.981, 4.71, 22.444], [2.299, 3.034, 15.974], [1.231, 7.296, 23.551], [9.731, 4.81, 20.404], [6.482, 8.593, 23.92], [7.901, 9.615, 17.853], [4.73, 8.549, 21.964], [6.477, 0.904, 23.969], [1.23, 4.737, 15.922], [9.72, 2.268, 19.781], [2.131, 7.609, 13.342], [1.182, 4.606, 18.045], [4.697, 7.901, 15.504], [9.92, 0.033, 12.926], [6.515, 6.317, 13.949], [9.857, 2.242, 13.456], [0.408, 4.299, 12.204], [6.961, 8.567, 15.364], [1.676, 10.382, 12.901], [5.135, 5.453, 15.918], [6.423, 9.998, 20.24], [8.636, 4.765, 18.092], [10.302, 10.062, 20.318], [7.909, 3.22, 14.03], [4.396, 6.515, 12.254], [4.637, 1.552, 14.49], [10.344, 9.154, 16.72], [0.965, 0.848, 18.069], [1.325, 5.379, 14.059]]}, "structure_after_r2SCAN": {"cell_angstrom": [10.5, 10.5, 29.0], "elements": "O O O Si O O Si O O Si Si Si O O Si Si O Si O Si O Si Si Si O O Si O Si O O O Si Si O O Si O O Si O O Si O O O O O O O O O O Si O Si Si O O Si O O O O O O O O Si O O O O O O O Hf Hf Hf Hf Hf Hf O Hf O Hf O O O O Hf O Hf O O O Hf O O Hf O O O O O O Hf Hf O O O O Hf Hf O O O O O O O O O O Hf O O O O O Hf Hf Hf Hf O Hf O Hf O O O O O Hf O Pr O O Pr O O Pr Pr O Pr O O O Pr O Pr Pr O O", "tags": "10010000100000111011110111110010001010000100001011110011000110000111010121122221211111121222112222112211111121212121211121222121221122221212122111111111111111111111", "positions_angstrom": [[2.101, 5.995, 11.264], [1.394, 6.51, 7.283], [8.62, 4.161, 5.025], [9.9, 7.827, 10.887], [8.257, 10.079, 8.565], [5.277, 7.773, 5.497], [3.845, 8.242, 6.065], [9.301, 0.424, 6.464], [5.134, 8.382, 9.93], [4.896, 7.31, 8.776], [1.675, 0.043, 8.651], [8.517, 4.153, 8.153], [9.757, 8.275, 7.197], [2.667, 0.768, 7.614], [8.723, 9.936, 10.076], [6.69, 1.452, 11.001], [6.44, 1.96, 12.502], [6.628, 7.547, 6.351], [4.266, 6.028, 9.548], [2.73, 0.161, 11.696], [3.872, 2.228, 9.568], [5.996, 6.841, 12.468], [4.367, 3.67, 6.068], [5.246, 9.242, 11.246], [8.326, 8.478, 10.714], [9.377, 6.279, 11.404], [8.092, 5.38, 11.022], [0.202, 8.152, 12.256], [2.022, 5.938, 5.9], [6.277, 7.185, 7.918], [5.74, 0.163, 10.769], [3.202, 4.806, 5.934], [3.911, 0.792, 6.603], [8.727, 9.536, 7.115], [6.413, 2.378, 9.656], [3.847, 7.892, 7.669], [8.766, 5.748, 16.389], [3.892, 2.138, 5.645], [4.679, 3.568, 7.657], [0.535, 7.675, 8.003], [0.061, 2.708, 6.194], [8.324, 4.129, 11.982], [7.195, 4.681, 5.696], [7.486, 8.92, 6.283], [1.434, 8.998, 8.247], [0.747, 5.16, 5.183], [9.296, 4.634, 15.338], [3.81, 9.864, 5.822], [0.032, 7.248, 9.476], [8.2, 0.752, 10.935], [6.13, 8.506, 12.413], [3.509, 1.592, 12.036], [7.202, 4.192, 7.234], [10.064, 4.243, 5.845], [6.684, 6.139, 11.19], [3.628, 5.666, 11.017], [5.148, 2.332, 8.586], [7.341, 6.294, 5.634], [0.371, 0.977, 8.45], [3.192, 2.789, 10.894], [2.312, 0.107, 10.151], [2.702, 7.331, 5.311], [9.688, 4.899, 7.296], [8.979, 2.593, 8.27], [5.714, 4.137, 5.218], [1.627, 2.982, 10.862], [10.274, 9.774, 10.434], [8.239, 4.903, 9.505], [9.943, 1.676, 7.318], [4.005, 4.116, 11.38], [5.21, 1.019, 7.599], [3.792, 9.424, 11.957], [9.97, 1.086, 23.73], [1.713, 8.624, 15.248], [3.324, 4.805, 20.062], [1.221, 3.48, 21.714], [2.973, 4.897, 22.195], [1.221, 2.234, 23.302], [8.226, 7.479, 23.305], [10.359, 6.029, 18.681], [6.473, 4.898, 22.195], [8.16, 3.712, 19.507], [2.986, 9.755, 20.097], [8.018, 8.945, 19.469], [7.014, 2.342, 18.627], [3.32, 8.918, 16.457], [6.382, 4.504, 20.097], [8.232, 8.728, 21.722], [3.29, 0.409, 15.945], [1.222, 6.007, 21.915], [9.973, 10.143, 22.208], [1.224, 8.729, 21.722], [0.849, 1.624, 19.771], [6.595, 7.682, 19.383], [9.976, 8.775, 23.684], [2.972, 8.777, 23.678], [8.222, 2.232, 23.3], [2.97, 3.529, 23.67], [1.557, 6.834, 19.431], [4.728, 3.414, 19.431], [9.971, 3.528, 23.675], [4.721, 0.759, 21.911], [2.672, 2.388, 19.266], [10.142, 6.657, 16.588], [2.824, 5.965, 16.196], [1.764, 9.064, 17.782], [4.877, 8.758, 19.51], [2.973, 5.754, 18.35], [4.724, 6.011, 21.907], [4.944, 9.752, 17.757], [6.47, 3.528, 23.666], [9.029, 9.604, 14.629], [2.97, 10.145, 22.204], [2.665, 1.825, 17.238], [2.977, 6.334, 23.723], [5.659, 3.651, 14.867], [8.224, 0.755, 21.916], [4.605, 4.631, 17.855], [9.775, 7.996, 18.904], [7.474, 6.691, 16.228], [2.972, 1.089, 23.726], [3.944, 7.508, 18.193], [1.22, 0.757, 21.917], [4.719, 3.485, 21.712], [6.472, 10.146, 22.203], [4.641, 1.953, 17.824], [6.474, 6.335, 23.722], [6.318, 0.707, 15.592], [8.228, 3.479, 21.714], [8.224, 6.008, 21.911], [1.232, 8.793, 19.637], [6.299, 0.758, 17.615], [4.72, 2.234, 23.296], [4.725, 7.481, 23.301], [9.973, 6.333, 23.727], [9.974, 4.894, 22.2], [2.354, 3.134, 15.738], [1.224, 7.48, 23.306], [9.717, 5.025, 20.165], [6.475, 8.777, 23.675], [7.889, 9.76, 17.584], [4.723, 8.733, 21.719], [6.47, 1.088, 23.724], [1.27, 4.828, 15.729], [9.71, 2.479, 19.563], [2.161, 7.643, 13.224], [1.184, 4.755, 17.832], [4.646, 8.051, 15.231], [9.988, 0.143, 12.807], [6.57, 6.401, 13.861], [9.95, 2.37, 13.366], [0.331, 4.326, 12.124], [6.932, 8.802, 15.15], [1.719, 10.409, 12.875], [5.221, 5.691, 15.801], [6.425, 10.194, 19.975], [8.62, 4.987, 17.856], [10.278, 10.235, 20.078], [7.89, 3.216, 13.998], [4.388, 6.56, 12.225], [4.573, 1.809, 14.371], [10.308, 9.188, 16.531], [0.917, 1.065, 17.827], [1.296, 5.468, 13.888]]}, "notes_on_the_results": {"known_limit": "Where our DFT code holds a lanthanide's 4f shell in the core, it uses pslibrary's PAW files with an added f projector. That projector was set by agreement with VASP, so a repeat in VASP isn't wholly independent. "}, "run_times": ["melt and quench of 2 cells with the learned potential PET-MAD, 64 runs (164 atoms): 1,977 to 4,476 s each on 4 vCPUs (AMD EPYC, Intel Xeon).", "r²SCAN relaxation in our DFT code, 128 runs (164 atoms): 141 to 1,120 s each on 16 vCPUs (AMD EPYC, Intel Xeon).", "HSE06 single point in our DFT code, 4 runs (164 atoms): 504 to 854 s each on 16 vCPUs (AMD EPYC, Intel Xeon)."]}